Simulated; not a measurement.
{"formula": "K2AgVS4", "space_group": "Fddd", "property": "a calculation that gave no result", "of": "the paramagnet's gap, local moments and mass enhancement, from its d electrons' repulsion", "method": {"name": "DFT+DMFT, starting from the crystal as relaxed in r²SCAN+rVV10", "program": "Quantum ESPRESSO 7.5", "settings": {"double_counting": "fixed", "kelvin": 600, "anion_u": true}, "in_general": "Dynamical mean-field theory solves open d shells' density–density repulsion by quantum Monte Carlo, without magnetic order, spin–orbit coupling or correlations between atoms. It starts from DFT, with a fixed U lowering anions' p levels. U is from linear response (±0.5 eV), and J 70% of the atom's. Gaps are mostly within 1 eV of measurement (Fe₂O₃'s is nearly doubled), γ within about threefold. Some Mott insulators stay metallic. Its bands are r²SCAN's, or PBEsol's if that loop fails, lets a d count run away or loses a high spin. In our tests its gaps on r²SCAN's and PBEsol's bands differed by up to about 0.8 eV, either way. On r²SCAN's its γ was lower in 9 of 10 metals, typically by 15%, and so further below measurement in 8. On r²SCAN's bands over a third of the high-spin oxides of Mn, Fe and Co didn't settle, and so got no values. On PBEsol's, the fluoride MnF₂'s gap is 2 to 4 eV too narrow. Quantum ESPRESSO gives the bands and U. TRIQS gives the orbitals and lattice sums, and w2dynamics the Monte Carlo, which TRIQS repeats. Our own scripts run the loop, fit the self-energy, and derive gaps, masses and γ."}, "notes": ["Its times may leave out other runs that it had begun."], "structure": {"origin_choice": 2, "cell": {"a": 5.765, "b": 12.811, "c": 21.943}, "sites": [["K", "16g", 0.125, 0.125, 0.443], ["Ag", "8a", 0.125, 0.125, 0.125], ["V", "8b", 0.125, 0.125, 0.625], ["S", "32h", 0.0787, 0.2733, 0.9332]], "relaxed_in": "r²SCAN+rVV10", "starting_structure": "a measured one from the Crystallography Open Database"}, "notes_on_the_results": {"notes": ["In PBEsol without spin, the d shells of Ag and V have under 0.25 states in the nearest 1.5 eV of the filled bands or of the empty ones. That is this method's cut-off, so it finds no open shell to correlate."]}, "run_times": {"this_calculation": ["Quantum ESPRESSO, PBEsol ground state with its orbital projections (16 atoms): 84 s on 16 vCPUs (Intel Xeon)."]}}